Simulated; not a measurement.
{"formula": "Sn", "space_group": "Fm-3m", "property": "barrier to an atom's migration", "of": {"atom": "Sn", "mechanism": "interstitial", "path": "the easiest"}, "method": {"name": "a search for hops in the learned potential PET-MAD, which gave no path to be calculated in r²SCAN", "program": "UPET 0.3.1 and ASE 3.30", "known_error": "For self-interstitials in our tests, plain r²SCAN was within 0.06 eV of the measured barrier in four pure metals, and 0.8 eV above it in platinum."}, "notes": ["Within one search, any second potential only recalculates the energies, with no atom moved, and its figures aren't given here.", "The values leave out spin–orbit coupling.", "The remaining notes are on the crystal's structure and ground state.", "r²SCAN puts grey tin, the reference for Sn, about 0.1 eV per atom too far below white tin, the metal (against the real difference in Mehl et al., arXiv:2010.07168). So a metal's formation energy can be about 0.1 eV too high for each Sn atom, as our fit to measured intermetallics also finds, with a wide scatter. That changes its energy above the hull only where elemental Sn is a competing phase."], "caution": "The crystal's structure or ground state is in some doubt; see the notes after the results.", "values": {"barrier_eV": null}, "structure": {"cell": {"a": 4.781}, "sites": [["Sn", "4a", 0, 0, 0]], "relaxed_in": "r²SCAN", "starting_structure": "a calculated one from the Materials Project"}, "ground_state": {"method": "r²SCAN", "program": "dft", "energy_above_hull_meV_per_atom": 246, "magnetic_order": "none"}, "notes_on_the_results": {"notes": ["No barrier is given, since in the learned potential PET-MAD the atoms round the interstitial rearrange too far for it to be followed from site to site, which can be a sign that the crystal itself is unstable. That rests on structures that the potential relaxed and DFT didn't.", "The remaining notes are on the crystal's structure and ground state.", "The crystal's relaxation began in space group Immm with 1 atom in the primitive cell, and ended within 0.03 Å of the higher symmetry of space group Fm-3m.", "Started from a learned potential's guess instead, DFT relaxes the crystal into another form, with space group I4/mmm and 27.22 Å³ per atom, which is 16 meV per atom lower.", "Another structure of this formula, a measured one (COD 9008568) in space group Fd-3m, lies 246 meV per atom below the crystal."]}, "run_times": {"this_property": ["The learned potential PET-MAD, relaxations and nudged elastic bands for an interstitial's hops, unfinished (49 atoms): 58 s on 16 vCPUs (AMD EPYC)."]}}